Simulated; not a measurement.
{"formula": "Ga3AlN4", "space_group": "Cm", "property": "surface energy and band edges", "of": {"face": "(1 0 -1)", "terminations": ["GaAlN2, with Ga2N2 at 0.91 Å beneath it as cut", "Ga2N2, with GaAlN2 at 0.91 Å beneath it as cut"]}, "method": {"name": "r²SCAN on a slab, with HSE06 for the band edges that are marked so", "program": "dft", "known_error": "In our tests on ten faces, ionisation energies were on average 0.4 eV off in HSE06 and 0.8 in r²SCAN, and up to 1.1 and 1.7 too low (MgO), and seven faces' affinities 0.3 and 0.4 eV off on average, and up to 0.9 and 1.2; the surface energy is untested."}, "notes": ["The band edges are the crystal's own, and leave out the face's states in the gap, which either side may hold.", "The cut breaks 9.2 Ga–N (1.93 to 1.96 Å) and 3.1 Al–N (1.89 Å) bonds per nm², for the two new faces together.", "The slab's two sides differ, so its energy and stress are their means, and any pair of numbers is in the order of the terminations.", "The slab is bare and stoichiometric. A learned potential (PET-OMat) chose its cut and starting positions, from which r²SCAN relaxed it, with its middle held. A reconstruction may have been missed.", "The remaining notes are on the crystal's structure and ground state.", "The gap in r²SCAN is typically 20 to 30% too narrow, by our tests."], "caution": "Some of these results are doubtful; see the notes after them.", "values": {"mean_surface_energy_J_per_m2": 1.99, "ionisation_energy_eV": [6.0, 6.02], "electron_affinity_eV": [3.11, 3.12], "ionisation_energy_hse06_eV": [6.46, 6.42], "electron_affinity_hse06_eV": [2.73, 2.69], "filled_surface_states_above_valence_top_eV": 0.22, "empty_surface_states_below_conduction_bottom_eV": 0.36, "mean_tensile_surface_stress_averaged_over_directions_N_per_m": -1.5, "outer_atoms_move_out_from_slab_middle_A": [{"N": 0.0, "Al": -0.29, "Ga": -0.27}, {"N": -0.06, "Ga": -0.25}]}, "structure": {"cell": {"a": 11.647, "b": 3.164, "c": 5.477, "beta": 118.05}, "sites": [["Ga", "2a", 0, 0, 0], ["Ga", "2a", 0.2487, 0, 0.5817], ["Ga", "2a", 0.498, 0, 0.4964], ["Al", "2a", 0.7482, 0, 0.0808], ["N", "2a", 0.1908, 0, 0.1837], ["N", "2a", 0.4379, 0, 0.7712], ["N", "2a", 0.6879, 0, 0.6937], ["N", "2a", 0.9332, 0, 0.2651]], "relaxed_in": "r²SCAN", "starting_structure": "an ordered model of a disordered alloy, made by putting other elements into a structure from the Materials Project or the Crystallography Open Database and relaxing it with the learned potential PET-OMat", "slab": {"atoms": 48, "thickness_A": 16.4, "surface_cell": {"a": 3.16, "b": 10.28, "gamma": 90.0}}}, "ground_state": {"method": "r²SCAN", "program": "dft", "energy_above_hull_meV_per_atom": 4, "magnetic_order": "none"}, "notes_on_the_results": {"notes": ["The surface stress isn't converged with thickness: a thinner slab gives -1.2 N/m."]}, "run_times": {"this_property": ["The learned potential PET-OMat, first guess at the structure, which DFT may not use (8 atoms): 7 s on 4 vCPUs (Intel Xeon).", "The learned potential PET-OMat, screening and relaxations of candidate slabs, 4 runs (at most 128 atoms): from 37 s (1 face) to 5.3 min (14 faces) on 16 vCPUs (AMD EPYC), summing to 7.7 min.", "r²SCAN single point, 13 runs: from 9 s (24 atoms, 28 k-points, cell with vacuum) to 2.1 min (40 atoms, 162 k-points, cell with vacuum) on 16 vCPUs (AMD EPYC), summing to 8.8 min.", "r²SCAN single point, 8 runs: from 8 s (8 atoms, 126 k-points) to 52 s (32 atoms, 28 k-points, cell with vacuum) on 4 vCPUs (AMD EPYC), summing to 2.6 min.", "r²SCAN relaxation in a fixed cell, 7 runs (cell with vacuum): from 14 s (24 atoms, 18 k-points, 5 steps) to 91 s (40 atoms, 72 k-points, 5 steps) on 16 vCPUs (AMD EPYC), summing to 3.7 min.", "r²SCAN single point with band energies, 2 runs (48 atoms, cell with vacuum): 39 s (16 k-points, bands at 20 k-points) and 40 s (14 k-points, bands at 23 k-points) on 16 vCPUs (AMD EPYC).", "r²SCAN single point with band energies, 2 runs (8 atoms, bands at 1 k-point): 7 s (80 k-points) and 9 s (135 k-points) on 4 vCPUs (AMD EPYC).", "HSE06 single point (8 atoms, 135 k-points): 12 s on 16 vCPUs (AMD EPYC).", "HSE06 single point, 3 runs (cell with vacuum): from 2.8 min (32 atoms, 4 k-points) to 4.8 min (24 atoms, 28 k-points) on 16 vCPUs (AMD EPYC), summing to 11 min.", "Together these used 9.0 vCPU-hours.", "These runs were for 4 cuts of its faces together."]}}